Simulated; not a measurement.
{"formula": "Nd2O3", "space_group": "P-3m1", "property": "dielectric response", "method": {"name": "r²SCAN perturbation theory, at 0 K", "program": "our DFT code", "known_error": "In our tests against measurements, in r²SCAN, electronic permittivities of main-group and closed-shell compounds were typically 4% too high (65 crystals), and static ones from 20 to 40 were 16% off (20, mostly measured at room temperature); in oxides with 4f in the core, three electronic ones were within 7% and four static ones under 30 were 1 to 22% off."}, "notes": ["The indices and the reflectance, at normal incidence, hold well below the gap and above the vibrations, and the polarisability is by Clausius and Mossotti's relation. A single permittivity is a mean over directions, and the single index and the reflectance follow from the mean electronic permittivity. The principal indices are listed lowest first, and the birefringence is their spread.", "Tensors have x along a and y in the plane of a and b, and a Born tensor is that of the atom at its site's listed position, with a row for each direction of the field. An element's sites are numbered in the structure's order.", "The listed frequencies are harmonic, at Γ and transverse, with each degenerate set given once. Stability away from Γ wasn't calculated.", "The remaining notes are on the crystal's structure and ground state.", "A real form can lie above another if it is made at high pressure or temperature. DFT can also misrank two forms, as r²SCAN puts rutile above anatase, and hcp Co above bcc.", "Nd is calculated as trivalent, with its 4f electrons held in the core, so their moment and levels are left out. Its PAW file is pslibrary's, regenerated with an added f projector that was set by agreement with VASP.", "The gap in r²SCAN is usually too narrow, but the 4f levels that are left out, above all Pr's and Tb's, can really lie inside a wide gap, and make the real one narrower still."], "caution": "The crystal's structure or ground state is in some doubt; see the notes after the results.", "structure": {"cell": {"a": 3.851, "c": 6.03}, "sites": [["Nd", "2d", "1/3", "2/3", 0.2478], ["O", "1a", 0, 0, 0], ["O", "2d", "1/3", "2/3", 0.6454]], "relaxed_in": "r²SCAN", "starting_structure": "a calculated one from the Materials Project"}, "values": {"static_permittivity": 20.4, "electronic_permittivity": 4.39, "ionic_permittivity": 16.0, "refractive_index": 2.1, "principal_refractive_indices": [2.072, 2.107, 2.107], "birefringence": 0.036, "reflectance_below_the_gap": 0.125, "electronic_polarisability_Å3_per_formula_unit": 9.81, "static_permittivity_tensor": [[20.9, 0, 0], [0, 20.9, 0], [0, 0, 19.4]], "electronic_permittivity_tensor": [[4.44, 0, 0], [0, 4.44, 0], [0, 0, 4.29]], "born_charges_e": [{"site": "Nd", "mean": 3.92, "tensor": [[4.04, 0, 0], [0, 4.04, 0], [0, 0, 3.68]]}, {"site": "O1", "mean": -2.59, "tensor": [[-2.65, 0, 0], [0, -2.65, 0], [0, 0, -2.47]]}, {"site": "O2", "mean": -2.63, "tensor": [[-2.72, 0, 0], [0, -2.72, 0], [0, 0, -2.45]]}], "infrared_active_frequencies_cm-1": [204, 229, 425, 463], "permittivity_that_each_adds": [9.44, 4.95, 1.56, 0.09], "other_optical_frequencies_cm-1": [107, 200, 434, 464], "highest_polar_longitudinal_frequency_cm-1": 590}, "measured": ["Measured: highest zone-centre phonon 437 cm⁻¹ (powder, Raman spectroscopy).", "Measured: refractive index 1.95 (at 2000 nm).", "Measured: refractive index 2 (at 589 nm).", "Measured: refractive index 2.05.", "Measured: static permittivity 19.7 (polycrystal, 298 K).", "Measured: static permittivity 16 (single crystal, 298 K)."], "ground_state": {"method": "r²SCAN", "program": "our DFT code", "energy_above_hull_meV_per_atom": 6, "magnetic_order_without_4f_moments": "none"}, "notes_on_the_results": {"notes": ["Of the 16.0 that the ions add to the mean permittivity, 9.44 comes from the vibration at 204 cm⁻¹ (kinetic energy 92% O), 4.95 from that at 229 cm⁻¹ (87% O and 13% Nd) and 1.56 from that at 425 cm⁻¹ (94% O). The polar vibrations' mean frequency, weighted by what each adds and taken over inverse squares, is 220 cm⁻¹.", "The lowest optical vibration's kinetic energy is 97% Nd, and the highest one's 97% O.", "The structure's symmetry forbids piezoelectricity.", "The remaining notes are on the crystal's structure and ground state.", "The crystal lies 6 meV per atom above another structure of this formula, a measured one (COD 1537846) in space group Ia-3."]}, "run_times": {"this_property": ["Our DFT code, r²SCAN DFPT Γ-point phonons, permittivity and Born charges with their ground state (5 atoms, 144 k-points, 144-point k-mesh for the field's response in a reduced basis, 864-point k-mesh for the sum of the electric susceptibility): 3.0 min on 4 vCPUs (Intel Xeon)."]}}